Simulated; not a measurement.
{"formula": "BaCuTeF", "space_group": "P4/nmm", "property": "relaxed structure and ground state", "method": {"name": "vdW-DF-cx", "program": "VASP 6.6.1", "in_general": "The crystal is relaxed with density functional theory in VASP, a plane-wave PAW code, using vdW-DF-cx, a nonlocal van der Waals functional, with spin. DFT starts from a learned potential's guess (PET-MAD or PET-OMat) where that lies near the starting structure, and from the starting structure too where the guess goes far. A few collinear magnetic orders are tried wherever a moment survives, and the relaxation keeps the starting symmetry unless such an order lowers it. All this is at 0 K, for perfectly ordered crystals, without zero-point energy, spin–orbit coupling or a Hubbard U. VASP gives the energies, forces and stresses, and our own optimiser moves the atoms and the cell, with the stress corrected for the finite cutoff.", "caveats": ["Spin–orbit coupling, which is left out, may narrow this gap. In our tests on 257 tellurides, pooled over methods from PBE and r²SCAN to hybrids and G₀W₀, it took 0.2 eV off the gap in the median, and up to 0.6."]}, "values": {"volume_Å3_per_atom": 22.26, "density_g_per_cm3": 6.48, "formation_energy_eV_per_atom": -1.984, "band_gap_eV": 0.89, "least_direct_gap_eV": 0.89, "magnetic_order": "none"}, "structure": {"origin_choice": 2, "cell": {"a": 4.396, "c": 9.215}, "sites": [["Ba", "2c", 0.25, 0.25, 0.3409], ["Cu", "2a", 0.75, 0.25, 0], ["Te", "2c", 0.25, 0.25, 0.8367], ["F", "2b", 0.75, 0.25, 0.5]], "relaxed_in": "vdW-DF-cx", "starting_structure": "a calculated one from the Materials Project", "before_relaxation": {"space_group": "P4/nmm", "origin_choice": 2, "cell": {"a": 4.449, "c": 9.527}, "sites": [["Ba", "2c", 0.25, 0.25, 0.3412], ["Cu", "2a", 0.75, 0.25, 0], ["Te", "2c", 0.25, 0.25, 0.8409], ["F", "2b", 0.75, 0.25, 0.5]]}}, "notes_on_the_results": {"notes": ["Relaxed BaCuTeF: space group P4/nmm, 8 atoms in the primitive cell, 22.26 Å³ per atom, 6.48 g/cm³", "Neighbours: Ba has 4 F at 2.64 Å and 4 Te at 3.51 Å [BaF₄Te₄ square antiprism]. Cu has 4 Te at 2.66 Å and 4 Cu at 3.11 Å [CuTe₄ tetrahedron]. Te has 4 Cu at 2.66 Å and 4 Ba at 3.51 Å. F has 4 Ba at 2.64 Å. The shortest Ba–Cu distance is 3.83 Å.", "Formation energy: −1.984 eV per atom, from bcc Ba (space group Im-3m), fcc Cu (space group Fm-3m), trigonal Te (space group P3_121) and F₂ molecules.", "Magnetism: no moments survive from a start with parallel spins.", "Band gap (vdW-DF-cx): 0.89 eV, direct, at Γ. Spin–orbit coupling, which is left out, may narrow this gap. In our tests on 257 tellurides, pooled over methods from PBE and r²SCAN to hybrids and G₀W₀, it took 0.2 eV off the gap in the median, and up to 0.6."]}, "run_times": {"this_calculation": ["VASP, vdW-DF-cx single point, 2 runs (8 atoms): 50 s (128 k-points) and 58 s (32 k-points, spin-polarised, light settings) on 16 vCPUs (AMD EPYC).", "The learned potential PET-OMat, finite-difference Hessian to precondition DFT's relaxation (8 atoms): 9 s on 4 vCPUs (AMD EPYC).", "VASP, vdW-DF-cx relaxation (8 atoms, 64 k-points, 4 steps): 2.1 min on 16 vCPUs (AMD EPYC).", "VASP, vdW-DF-cx single point with band energies (8 atoms, 128 k-points, bands at 99 k-points): 1.9 min on 16 vCPUs (Intel Xeon).", "Together these used 94 vCPU-minutes."]}}